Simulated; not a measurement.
{"formula": "Bi2ZnS4", "space_group": "Fd-3m", "property": "relaxed structure and formation energy", "method": {"name": "r²SCAN+rVV10", "program": "dft"}, "notes": ["A learned potential took the relaxation's first steps, and DFT finished it. No distortion of lower symmetry was looked for, except any that an order of spins or orbitals brings, so the crystal may be unstable against one.", "The values with spin–orbit coupling rest on a further run, with no atom moved. All the others leave it out. In our tests on four compounds of Pb, formation energies lay 0.12 eV per atom below measured enthalpies on average without the coupling, and 0.03 below with it.", "The hull is built from a list of measured and predicted phases of these elements, in the same method. Most of those were relaxed by a learned potential and then loosely by DFT, which in a few left the potential's cell as it was.", "Without spin–orbit coupling, which lowers free atoms of Tl, Pb, Bi and Po, the cohesive energy is too high.", "Without spin–orbit coupling, the gap in r²SCAN+rVV10 of a compound of Pb, Bi or Po can be far wider than the real one, as it is in PbTe and Bi₂Te₃.", "With spin–orbit coupling a gap in r²SCAN+rVV10 is usually too narrow, so it needn't be nearer the real one than the gap without."], "caution": "Some of these results are doubtful; see the notes after them.", "structure": {"origin_choice": 2, "cell": {"a": 11.141}, "sites": [["Bi", "16c", 0, 0, 0], ["Zn", "8b", 0.375, 0.375, 0.375], ["S", "32e", 0.2522, 0.2522, 0.2522]], "relaxed_in": "r²SCAN+rVV10", "before_relaxation": {"source": "a calculated one from the Alexandria database", "space_group": "Fd-3m", "origin_choice": 2, "cell": {"a": 11.273}, "sites": [["Bi", "16c", 0, 0, 0], ["Zn", "8b", 0.375, 0.375, 0.375], ["S", "32e", 0.2514, 0.2514, 0.2514]]}}, "values": {"formation_energy_eV_per_atom": -0.512, "energy_above_hull_meV_per_atom": 91, "cohesive_energy_eV_per_atom": 3.24, "band_gap_eV": 0.57, "gap_is_direct": false, "least_direct_gap_eV": 1.51, "density_g_per_cm3": 5.88, "volume_Å3_per_atom": 24.69, "magnetic_order": "none", "formation_energy_with_spin_orbit_eV_per_atom": -0.412, "band_gap_with_spin_orbit_eV": 0.47, "least_direct_gap_with_spin_orbit_eV": 1.42, "dimensions_of_bonding": 3, "is_polar": false, "nearest_neighbours_Å": {"Zn–S": 2.37, "Bi–S": 2.81}, "neighbours": {"Bi": "6 S at 2.81 Å [BiS₆ octahedron]", "Zn": "4 S at 2.37 Å [ZnS₄ tetrahedron]", "S": "1 Zn at 2.37 Å and 3 Bi at 2.81 Å"}, "shortest_distances_of_other_pairs_Å": {"Bi–Bi": 3.94}, "lowest_mixture_of_other_formulas": [{"formula": "Bi2S3", "space_group": "Pnma", "share_of_atoms": 0.714, "formation_energy_eV_per_atom": -0.454, "structure_is_from": "the Materials Project"}, {"formula": "ZnS", "space_group": "F-43m", "share_of_atoms": 0.286, "formation_energy_eV_per_atom": -0.973, "structure_is_from": "the Materials Project"}], "energy_above_that_mixture_meV_per_atom": 91}, "notes_on_the_results": {"notes": ["With a gap as narrow as this crystal's, r²SCAN+rVV10 can put the wrong valley lowest, as it does in Ge.", "Through its 6 S, Bi shares edges with 6 Bi, and corners with 6 Zn. Through its 4 S, Zn shares corners with 12 Bi.", "The formation energy is relative to rhombohedral Bi, hcp Zn and orthorhombic S₈.", "Another structure of this formula, one built by analogy with a form of Bi₂HgS₄, in space group C2/m, lies 26 meV per atom below the crystal. That structure has a formation energy of −0.538 eV per atom and 23.1 Å³ per atom, and is listed with 14 atoms in its primitive cell. On its own mesh of k-points, that structure's gap is 1.6 eV in r²SCAN+rVV10.", "No moments survive from a start with parallel spins.", "The band gap is indirect, from X to Γ. The least direct gap lies at Γ."], "on_the_method": {"known_error": "On compounds with a large volume per atom in our tests, it missed measured formation enthalpies by 0.06 eV per atom and volumes by 1.7% on average. Its competing phases and elements may have used any of our builds. Put on one zero, their energies agreed within 0.13 meV per atom in nine of ten, but about one magnetic run in fifty ended in another state."}}, "run_times": {"relaxation_and_ground_state": ["The learned potential PET-MAD, first guess at the structure, which DFT may not use (14 atoms): 14 s on 4 vCPUs (AMD EPYC).", "r²SCAN+rVV10 single point, 4 runs (14 atoms): from 8 s (128 k-points) to 9 s (5×5×5 k-mesh) on 4 vCPUs (AMD EPYC), summing to 34 s.", "r²SCAN+rVV10 relaxation (14 atoms, 4×4×4 k-mesh, 5 steps): 8 s on 16 vCPUs (AMD EPYC).", "r²SCAN+rVV10 single point with band energies (14 atoms, 4×4×4 k-mesh, bands at 33 k-points): 7 s on 16 vCPUs (AMD EPYC).", "r²SCAN+rVV10 single point with band energies (14 atoms, 4×4×4 k-mesh, bands at 12 k-points): 10 s on 4 vCPUs (AMD EPYC).", "r²SCAN+rVV10+SOC single point with band energies, 2 runs (14 atoms, 4×4×4 k-mesh): 9 s (with a search for the band edges over many further k-points) and 10 s (bands at 8 k-points) on 16 vCPUs (AMD EPYC).", "Together these used 13 vCPU-minutes."]}}